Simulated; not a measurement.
{"formula": "Hg3Se2Cl2", "space_group": "I2_13", "property": "point defect", "of": {"defect": "interstitial H"}, "method": {"name": "DD-RSH-CAM supercell at one k-point, with the atoms held where r²SCAN+rVV10 left them after a search in PBEsol, and corrected for its size", "program": "VASP 6.6.1, with our DFT code for the band gap and the permittivities, and pydefect 0.10.1 for the correction", "known_error": "Hydrogen's levels were 0.13 eV from measured ones on average in eight semiconductors."}, "notes": ["Charges from +1 to −1 were calculated, in a supercell of 56 atoms whose images lie 12.8 Å apart. There, at one mean-value k-point, away from Γ, VASP relaxed twelve defect structures with PBEsol, and then, with r²SCAN+rVV10, the best at each charge that the defect held. A relaxation stops, often at its first step in the second functional, once it is predicted to gain under 4 meV more in the first or 8 meV in the second, and that gain is counted. One that runs out of steps may have up to 50 meV left. The size correction (after Kumagai and Oba) uses a static permittivity of 14.2.", "VASP then ran DD-RSH-CAM on four of the defect's structures and on the perfect cell, with the atoms held. Those are the states that were stable in r²SCAN or might become so, and the hybrid hasn't tested any other charge. The valence-band top is the perfect cell's highest level, moved by r²SCAN's step from its k-point to the true top, and the gap of 3.5 eV is DD-RSH-CAM's by our DFT code. These values leave out spin–orbit coupling, which narrows the ground state's gap by 0.02 eV. DD-RSH-CAM's share of exact exchange falls from 100% at short range to 18% at long range, which is the inverse of the crystal's electronic permittivity, and is half way between at 0.4 Å.", "Only its likeliest places were calculated, so a lower one may have been missed. Only the nearest neighbours are listed, so longer bonds may be left out.", "The remaining notes are on the crystal's structure and ground state.", "The gap in r²SCAN+rVV10 is typically 20 to 30% too narrow, by our tests."], "values": {"host_band_gap_eV": 3.54, "stable_charges": [1, -1], "transition_levels": [{"charges": "+1/-1", "above_valence_band_eV": 3.01, "below_conduction_band_eV": 0.53}]}, "structure": {"cell": {"a": 9.058}, "sites": [["Hg", "12b", 0.3084, 0, 0.25], ["Se", "8a", 0.2768, 0.2768, 0.2768], ["Cl", "8a", 0.0189, 0.0189, 0.0189]], "relaxed_in": "r²SCAN+rVV10", "starting_structure": "a measured one from the Crystallography Open Database"}, "ground_state": {"method": "r²SCAN+rVV10", "program": "our DFT code", "energy_above_hull_meV_per_atom": 0, "magnetic_order": "none"}, "notes_on_the_results": {"notes": ["As the Fermi level rises through the gap, the defect's charge goes from +1 to −1. (+1/−1) lies 3.01 eV above the valence-band top and 0.53 eV below the conduction-band bottom. It takes more than one electron at once (negative U), and there the charge 0 lies 0.36 eV higher.", "Counting from the valence-band top, the study from r²SCAN+rVV10's energies, in HSE06's gap of 2.9 eV, has (+1/−1) at 2.36 eV. That puts (+1/−1) 0.52 eV below HSE06's conduction-band bottom.", "At a charge of +1, it has 1 Cl at 1.38 Å. At a charge of −1, it has 1 Hg at 1.65 Å, and one Hg atom has moved 1.0 Å off its site."]}, "run_times": {"this_property": ["Our DFT code, r²SCAN DFPT permittivity and Born charges with their ground state (14 atoms, 4×4×4 k-mesh, further k-points of its own for the field's response): 21 s on 16 vCPUs (AMD EPYC).", "Our DFT code, RPA@r²SCAN dielectric matrix at one q-point with its ground state (14 atoms, 1 k-point, 1,550 empty bands, 150 eV screening cutoff): 18 s on 16 vCPUs (AMD EPYC).", "Our DFT code, DD-RSH-CAM single point (14 atoms, 3×3×3 k-mesh): 36 s on 16 vCPUs (Intel Xeon).", "Our DFT code, DD-RSH-CAM's screened stand-in single point with band energies (14 atoms, 3×3×3 k-mesh, bands at 1 k-point): 73 s on 16 vCPUs (Intel Xeon).", "Our DFT code, r²SCAN single point, 2 runs (14 atoms): 10 s (3×3×3 k-mesh) and 23 s (5×5×5 k-mesh) on 4 vCPUs (Intel Xeon).", "Our DFT code, r²SCAN single point with band energies, 2 runs (14 atoms, 3×3×3 k-mesh): 20 s (bands at 9 k-points) and 23 s (bands at 22 k-points) on 4 vCPUs (Intel Xeon).", "Our DFT code, HSE06 single point with band energies (14 atoms, 3×3×3 k-mesh, bands at 1 k-point): 30 s on 16 vCPUs (AMD EPYC).", "Our DFT code, r²SCAN single point with band energies (14 atoms, 4×4×4 k-mesh, bands at 4 k-points): 19 s on 4 vCPUs (Intel Xeon).", "Our DFT code, r²SCAN DFPT Γ-point phonons, permittivity and Born charges with their ground state (14 atoms, 4×4×4 k-mesh, further k-points of its own for the field's response): 45 s on 16 vCPUs (AMD EPYC).", "pydefect, finite-size charge corrections, 19 runs: 2 to 3 s each on 4 vCPUs, summing to 47 s.", "Its runs, timed or not, include those on the perfect crystal, and the semilocal search for the defect's structures."]}}